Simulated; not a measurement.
{"material": "P2₁/c MoO₂(010) on P6₃/mmc C(0001)", "family": "joints between two conductors", "design": {"substrate": "C P6_3/mmc", "film": "MoO2", "fit": 1}, "method": "One abrupt interface between two stoichiometric slabs in vacuum, at 0 K, with the film strained to the substrate. Indices are on the axes of each space group's standard setting. Each crystal was relaxed beforehand in r²SCAN+rVV10 in VASP. The learned potential PET-MAD ranked its faces and endings, and with D3 chose the arrangement, and but for magnetic metals and some other magnets set the film's thinning and inner displacements and each slab's far face, which DFT holds as they are. r²SCAN+rVV10 in our DFT code (PAW, 480 eV, dipole correction) relaxed up to 6 Å on each side of the interface, and the same atoms of each slab alone, for up to three pairs of endings. The values are those of the pair with the highest work of separation less the cost of its two cuts, which is the potential's less what the bare slabs gain in DFT.", "check_against_measurements": {"summary": "The works were compared with published values for 30 pairs. The 6 pairs of solid elements, whose values rest on estimated surface energies, were 0.27 J/m² off (root mean square), but the 24 of a metal on a carbide, nitride or boride, mostly measured as liquid drops and then raised by 28% (the median by which the solid metals' calculated surface energies exceed their liquids' measured surface tensions), were 1.3 J/m² too high on average, and their differences hardly beat predicting none (1.15 against 1.26 J/m²). The work functions of 41 faces, nearly all of elements, were 0.31 eV off, and 0.11 eV too low on average. Works between other compounds, and the distance, are unchecked. About a fifth of the library was added after this comparison: most of its magnets, ordered alloys and semimetals, every crystal of over 24 atoms, and those with Pr, Nd or a noble gas.", "properties": {"work of separation": {"bar": "missed, with an error in a change of 1.18 J/m², against a bar of 0.45 and 1.44 for predicting no change", "least_change_taken_as_resolved": "1.45 J/m²"}, "contact potential": {"bar": "missed, with an error in a change of 0.41 eV, against a bar of 0.30 and 0.82 for predicting no change", "least_change_taken_as_resolved": "0.45 eV"}}}, "warnings": ["MoO₂ is taken to have no magnetic order, and so has no spin here, whether or not r²SCAN would give it a moment.", "Nothing tests how far the two crystals would react in time, or whether this interface could be grown. Other faces, endings or oxygen contents can give very different values."], "caution": "Some of these results are doubtful; see the notes after them.", "substrate": {"formula": "C", "space_group": "P6_3/mmc", "lattice_lengths_A": [2.456, 2.456, 6.64], "face": "(0001)", "cells_in_the_ending": 1, "outer_planes_before_relaxing": "C₂, C₂ at 3.3 Å", "bare_work_function_eV": 4.3}, "film": {"formula": "MoO2", "space_group": "P2_1/c", "lattice_lengths_A": [5.534, 4.865, 5.636], "face": "(010)", "cells_in_the_ending": 1, "outer_planes_before_relaxing": "O₂, Mo₂ at 1.1 Å, O₂ at 2.1 Å, O₂ at 2.5 Å", "on_the_relaxed_bare_face": "each element's outermost atom lies at a depth of 0.0 Å for O and 1.3 Å for Mo", "note": "The lattice lengths are the unstrained crystal's, and the bare levels the strained film's.", "bare_work_function_eV": 6.02}, "fit": "3 cells of MoO₂(010) on 16 of C(0001), with [10-1] along [11-20], in 83.6 Å² and 218 atoms; the film is strained by +2.8% and +0.6% in the plane and −2.1% along its normal", "values": {"work_of_separation_J_per_m2": 0.31, "shortest_distance_across_A": 3.01, "contact_potential_eV": 1.72}, "standard_errors": {"contact_potential_eV": 0.17}, "definitions": {"work_of_separation_J_per_m2": "The energy to part the interface into two relaxed slabs, with the film still strained.", "shortest_distance_across_A": "The shortest distance between an atom of the substrate and one of the film.", "contact_potential_eV": "The film's work function less the substrate's, on the bare faces that join.", "standard_errors": "Rough allowances for tied endings, a field in a slab, charge in r²SCAN's bands or a semimetal's gap on the k-mesh. They aren't statistical, and leave out the method's own error."}, "search": ["the learned potential PET-MAD, with D3's dispersion, relaxed 32 placings, and has a work of separation of 0.26 J/m² for this one", "C ends, before relaxing and in one cell of its face, in C₂, C₂ at 3.3 Å", "MoO₂ ends, before relaxing and in one cell of its face, in O₂, Mo₂ at 1.1 Å, O₂ at 2.1 Å, O₂ at 2.5 Å"], "other_endings": [], "bonding": "shortest distance across 3.01 Å (O–C, the film's atom first); contacts within 1.17 times their covalent radii and 0.7 Å of both atoms' shortest: none", "structure": {"cell_A": [[9.824, 0.0, 0.0], [-4.912, 8.508, 0.0], [0.0, 0.0, 40.32]], "symbols": "C C C C C C C C C C C C C C C C C C C C C C C C C C C C C C C C C C C C C C C C C C C C C C C C C C C C C C C C C C C C C C C C C C C C C C C C C C C C C C C C C C C C C C C C C C C C C C C C C C C C C C C C C C C C C C C C C C C C C C C C C C C C C C C C O O Mo Mo O O O O Mo Mo O O O O Mo Mo O O O O Mo Mo O O O O Mo Mo O O O O Mo Mo O O O O Mo Mo O O O O Mo Mo O O O O Mo Mo O O O O Mo Mo O O O O Mo Mo O O O O Mo Mo O O O O Mo Mo O O O O Mo Mo O O O O Mo Mo O O", "substrate_atoms": 128, "positions_from_the_learned_potential_A": [[4.89, 8.5, 7.4], [-0.02, 1.41, 7.4], [4.91, 8.51, 10.91], [1.22, 0.71, 10.91], [0.01, 0.06, 14.38], [0.01, 1.48, 14.39], [0.01, 0.1, 17.87], [1.23, 0.81, 17.88], [8.58, 2.12, 7.4], [-1.25, 3.54, 7.4], [8.59, 2.12, 10.91], [-0.01, 2.83, 10.91], [-1.22, 2.19, 14.38], [-1.22, 3.61, 14.38], [-1.22, 2.23, 17.88], [0.01, 2.94, 17.87], [7.35, 4.25, 7.4], [-2.48, 5.67, 7.4], [7.36, 4.25, 10.91], [-1.23, 4.96, 10.91], [-2.45, 4.31, 14.38], [-2.45, 5.73, 14.38], [-2.45, 4.36, 17.88], [-1.22, 5.07, 17.88], [6.12, 6.38, 7.4], [-3.7, 7.79, 7.4], [6.13, 6.38, 10.91], [-2.46, 7.09, 10.91], [-3.68, 6.44, 14.38], [-3.68, 7.86, 14.38], [-3.68, 6.48, 17.88], [-2.45, 7.19, 17.89], [-2.48, 8.5, 7.4], [2.44, 1.41, 7.4], [-2.46, 8.51, 10.91], [3.68, 0.71, 10.91], [2.46, 0.06, 14.38], [2.46, 1.48, 14.39], [2.46, 0.1, 17.89], [3.69, 0.81, 17.89], [1.21, 2.12, 7.4], [1.21, 3.54, 7.4], [1.22, 2.12, 10.91], [2.45, 2.83, 10.91], [1.24, 2.18, 14.39], [1.24, 3.6, 14.38], [1.24, 2.23, 17.87], [2.46, 2.94, 17.87], [-0.02, 4.25, 7.4], [-0.02, 5.67, 7.4], [-0.01, 4.25, 10.91], [1.22, 4.96, 10.91], [0.01, 4.31, 14.39], [0.01, 5.73, 14.39], [0.01, 4.35, 17.87], [1.23, 5.06, 17.87], [-1.25, 6.38, 7.4], [-1.25, 7.79, 7.4], [-1.23, 6.38, 10.91], [-0.01, 7.09, 10.91], [-1.22, 6.44, 14.39], [-1.22, 7.86, 14.38], [-1.22, 6.48, 17.89], [0.01, 7.19, 17.89], [-0.02, 8.5, 7.4], [4.89, 1.41, 7.4], [-0.01, 8.51, 10.91], [6.13, 0.71, 10.91], [4.92, 0.06, 14.38], [4.92, 1.48, 14.39], [4.92, 0.1, 17.9], [6.15, 0.81, 17.89], [3.66, 2.12, 7.4], [3.66, 3.54, 7.4], [3.68, 2.12, 10.91], [4.91, 2.83, 10.91], [3.69, 2.18, 14.38], [3.69, 3.6, 14.38], [3.69, 2.23, 17.87], [4.92, 2.94, 17.86], [2.44, 4.25, 7.4], [2.44, 5.67, 7.4], [2.45, 4.25, 10.91], [3.68, 4.96, 10.91], [2.46, 4.31, 14.38], [2.47, 5.73, 14.38], [2.46, 4.35, 17.88], [3.69, 5.06, 17.88], [1.21, 6.38, 7.4], [1.21, 7.79, 7.4], [1.22, 6.38, 10.91], [2.45, 7.09, 10.91], [1.24, 6.44, 14.38], [1.24, 7.86, 14.39], [1.23, 6.48, 17.88], [2.46, 7.19, 17.89], [2.44, 8.5, 7.4], [7.35, 1.41, 7.4], [2.45, 8.51, 10.91], [8.59, 0.71, 10.91], [7.38, 0.06, 14.38], [7.38, 1.48, 14.38], [7.37, 0.1, 17.89], [8.6, 0.81, 17.88], [6.12, 2.12, 7.4], [6.12, 3.54, 7.4], [6.13, 2.12, 10.91], [7.36, 2.83, 10.91], [6.15, 2.19, 14.38], [6.15, 3.61, 14.38], [6.15, 2.23, 17.87], [7.38, 2.94, 17.88], [4.89, 4.25, 7.4], [4.89, 5.67, 7.4], [4.91, 4.25, 10.91], [6.13, 4.96, 10.91], [4.92, 4.31, 14.39], [4.92, 5.73, 14.38], [4.92, 4.35, 17.86], [6.15, 5.06, 17.88], [3.66, 6.38, 7.4], [3.66, 7.79, 7.4], [3.68, 6.38, 10.91], [4.91, 7.09, 10.91], [3.69, 6.44, 14.38], [3.69, 7.86, 14.38], [3.69, 6.48, 17.89], [4.92, 7.19, 17.87], [5.02, 2.56, 32.92], [-0.37, 8.15, 32.59], [0.21, 4.03, 31.59], [0.09, 6.65, 31.48], [1.25, 2.44, 30.7], [-3.56, 8.2, 30.61], [3.76, 1.1, 30.32], [-1.31, 6.67, 30.23], [2.61, 2.3, 29.21], [-2.18, 8.31, 29.15], [1.72, 3.93, 28.26], [1.55, 1.0, 28.13], [4.02, 2.44, 27.9], [-0.73, 8.18, 27.82], [0.29, 4.06, 26.86], [0.13, 6.56, 26.78], [1.15, 2.43, 25.84], [-3.6, 8.18, 25.73], [3.78, 1.1, 25.5], [-1.3, 6.68, 25.38], [2.59, 2.3, 24.49], [-2.19, 8.31, 24.43], [1.72, 3.94, 23.41], [1.56, 1.0, 23.32], [3.96, 2.41, 23.01], [-0.82, 8.18, 22.94], [0.33, 3.96, 22.16], [0.19, 6.57, 22.05], [0.78, 2.45, 21.03], [-4.59, 8.05, 20.71], [0.11, 5.39, 32.92], [-0.37, 2.48, 32.59], [5.13, 6.87, 31.59], [0.09, 0.98, 31.48], [6.16, 5.28, 30.7], [6.26, 2.53, 30.61], [-1.15, 3.94, 30.32], [8.52, 1.0, 30.23], [-2.31, 5.14, 29.21], [7.65, 2.64, 29.15], [-3.19, 6.77, 28.26], [6.46, 3.84, 28.13], [-0.89, 5.27, 27.9], [-0.73, 2.51, 27.82], [5.2, 6.89, 26.86], [0.13, 0.89, 26.78], [6.06, 5.27, 25.84], [6.22, 2.51, 25.73], [-1.14, 3.94, 25.51], [8.52, 1.01, 25.38], [-2.32, 5.14, 24.49], [7.63, 2.64, 24.43], [-3.19, 6.78, 23.4], [6.47, 3.84, 23.32], [-0.95, 5.24, 23.01], [-0.82, 2.51, 22.94], [5.24, 6.8, 22.16], [0.2, 0.9, 22.05], [5.69, 5.29, 21.03], [5.22, 2.38, 20.71], [5.02, 8.23, 32.92], [4.54, 5.32, 32.59], [5.13, 1.2, 31.59], [5.0, 3.82, 31.48], [1.25, 8.11, 30.7], [1.35, 5.36, 30.61], [3.76, 6.78, 30.32], [3.6, 3.84, 30.23], [2.61, 7.97, 29.21], [2.73, 5.47, 29.15], [6.63, 1.1, 28.26], [1.55, 6.67, 28.13], [4.02, 8.11, 27.9], [4.18, 5.35, 27.82], [5.2, 1.22, 26.86], [5.04, 3.72, 26.78], [1.15, 8.11, 25.84], [1.31, 5.34, 25.73], [3.77, 6.77, 25.51], [3.61, 3.85, 25.38], [2.59, 7.98, 24.49], [2.72, 5.47, 24.43], [6.64, 1.11, 23.4], [1.55, 6.67, 23.33], [3.96, 8.08, 23.01], [4.09, 5.34, 22.95], [5.24, 1.12, 22.15], [5.1, 3.73, 22.05], [0.8, 8.12, 21.04], [0.3, 5.22, 20.71]], "relaxed_positions_A": [[4.89, 8.5, 7.4], [-0.02, 1.41, 7.4], [4.91, 8.51, 10.91], [1.22, 0.71, 10.91], [-0.05, 0.06, 14.28], [-0.05, 1.47, 14.28], [0.03, 0.04, 17.65], [1.25, 0.75, 17.65], [8.58, 2.12, 7.4], [-1.25, 3.54, 7.4], [8.59, 2.12, 10.91], [-0.01, 2.83, 10.91], [-1.27, 2.18, 14.28], [-1.28, 3.6, 14.28], [-1.2, 2.17, 17.65], [0.03, 2.87, 17.64], [7.35, 4.25, 7.4], [-2.48, 5.67, 7.4], [7.36, 4.25, 10.91], [-1.23, 4.96, 10.91], [-2.5, 4.31, 14.28], [-2.5, 5.73, 14.28], [-2.43, 4.29, 17.65], [-1.2, 5.0, 17.66], [6.12, 6.38, 7.4], [-3.7, 7.79, 7.4], [6.13, 6.38, 10.91], [-2.46, 7.09, 10.91], [-3.73, 6.44, 14.28], [-3.73, 7.86, 14.28], [-3.66, 6.42, 17.66], [-2.43, 7.13, 17.67], [-2.48, 8.5, 7.4], [2.44, 1.41, 7.4], [-2.46, 8.51, 10.91], [3.68, 0.71, 10.91], [2.41, 0.06, 14.28], [2.41, 1.47, 14.28], [2.48, 0.04, 17.66], [3.71, 0.75, 17.65], [1.21, 2.12, 7.4], [1.21, 3.54, 7.4], [1.22, 2.12, 10.91], [2.45, 2.83, 10.91], [1.18, 2.18, 14.28], [1.18, 3.6, 14.28], [1.25, 2.16, 17.64], [2.48, 2.87, 17.65], [-0.02, 4.25, 7.4], [-0.02, 5.67, 7.4], [-0.01, 4.25, 10.91], [1.22, 4.96, 10.91], [-0.05, 4.31, 14.28], [-0.05, 5.73, 14.28], [0.03, 4.29, 17.64], [1.25, 5.0, 17.65], [-1.25, 6.38, 7.4], [-1.25, 7.79, 7.4], [-1.23, 6.38, 10.91], [-0.01, 7.09, 10.91], [-1.28, 6.44, 14.28], [-1.28, 7.86, 14.28], [-1.2, 6.42, 17.66], [0.03, 7.13, 17.66], [-0.02, 8.5, 7.4], [4.89, 1.41, 7.4], [-0.01, 8.51, 10.91], [6.13, 0.71, 10.91], [4.86, 0.06, 14.28], [4.86, 1.47, 14.28], [4.94, 0.04, 17.65], [6.17, 0.75, 17.65], [3.66, 2.12, 7.4], [3.66, 3.54, 7.4], [3.68, 2.12, 10.91], [4.91, 2.83, 10.91], [3.64, 2.18, 14.28], [3.63, 3.6, 14.28], [3.71, 2.16, 17.65], [4.94, 2.87, 17.63], [2.44, 4.25, 7.4], [2.44, 5.67, 7.4], [2.45, 4.25, 10.91], [3.68, 4.96, 10.91], [2.41, 4.31, 14.28], [2.41, 5.73, 14.28], [2.48, 4.29, 17.65], [3.71, 5.0, 17.66], [1.21, 6.38, 7.4], [1.21, 7.79, 7.4], [1.22, 6.38, 10.91], [2.45, 7.09, 10.91], [1.18, 6.44, 14.28], [1.18, 7.86, 14.28], [1.25, 6.42, 17.66], [2.48, 7.13, 17.67], [2.44, 8.5, 7.4], [7.35, 1.41, 7.4], [2.45, 8.51, 10.91], [8.59, 0.71, 10.91], [7.32, 0.06, 14.28], [7.32, 1.48, 14.28], [7.39, 0.04, 17.66], [8.62, 0.75, 17.65], [6.12, 2.12, 7.4], [6.12, 3.54, 7.4], [6.13, 2.12, 10.91], [7.36, 2.83, 10.91], [6.09, 2.18, 14.28], [6.09, 3.6, 14.28], [6.17, 2.16, 17.64], [7.39, 2.87, 17.65], [4.89, 4.25, 7.4], [4.89, 5.67, 7.4], [4.91, 4.25, 10.91], [6.13, 4.96, 10.91], [4.86, 4.31, 14.28], [4.86, 5.73, 14.28], [4.94, 4.29, 17.64], [6.17, 5.0, 17.65], [3.66, 6.38, 7.4], [3.66, 7.79, 7.4], [3.68, 6.38, 10.91], [4.91, 7.09, 10.91], [3.64, 6.44, 14.28], [3.63, 7.86, 14.28], [3.71, 6.42, 17.66], [4.94, 7.13, 17.65], [5.03, 2.54, 32.66], [-0.36, 8.13, 32.33], [0.23, 4.02, 31.33], [0.1, 6.64, 31.22], [1.26, 2.42, 30.45], [-3.55, 8.18, 30.35], [3.78, 1.09, 30.06], [-1.3, 6.65, 29.98], [2.62, 2.28, 28.95], [-2.17, 8.29, 28.89], [1.73, 3.92, 28.0], [1.56, 0.98, 27.88], [4.03, 2.42, 27.65], [-0.72, 8.16, 27.56], [0.3, 4.04, 26.6], [0.14, 6.54, 26.52], [1.18, 2.41, 25.58], [-3.57, 8.17, 25.5], [3.82, 1.09, 25.21], [-1.26, 6.67, 25.08], [2.61, 2.29, 24.22], [-2.21, 8.32, 24.17], [1.68, 3.88, 23.17], [1.49, 1.03, 23.1], [3.91, 2.39, 22.61], [-0.98, 8.19, 22.56], [0.29, 3.89, 21.91], [0.16, 6.69, 21.84], [0.57, 2.49, 20.6], [-4.37, 8.09, 20.58], [0.12, 5.38, 32.66], [-0.36, 2.46, 32.33], [5.14, 6.85, 31.33], [0.1, 0.96, 31.22], [6.17, 5.26, 30.45], [6.27, 2.51, 30.35], [-1.14, 3.92, 30.06], [8.53, 0.98, 29.98], [-2.29, 5.12, 28.95], [7.66, 2.62, 28.89], [-3.18, 6.75, 28.0], [6.47, 3.82, 27.88], [-0.88, 5.25, 27.65], [-0.72, 2.49, 27.56], [5.21, 6.87, 26.6], [0.14, 0.87, 26.52], [6.09, 5.24, 25.58], [6.25, 2.5, 25.5], [-1.1, 3.93, 25.21], [8.56, 1.0, 25.08], [-2.3, 5.13, 24.22], [7.61, 2.65, 24.17], [-3.23, 6.72, 23.17], [6.4, 3.87, 23.1], [-1.0, 5.23, 22.61], [-0.98, 2.52, 22.57], [5.2, 6.72, 21.91], [0.16, 1.02, 21.84], [5.47, 5.32, 20.6], [5.44, 2.42, 20.58], [5.03, 8.21, 32.66], [4.55, 5.3, 32.33], [5.14, 1.18, 31.33], [5.01, 3.8, 31.22], [1.26, 8.09, 30.45], [1.36, 5.35, 30.35], [3.78, 6.76, 30.06], [3.62, 3.82, 29.98], [2.62, 7.96, 28.95], [2.75, 5.45, 28.89], [6.64, 1.08, 28.0], [1.56, 6.66, 27.88], [4.03, 8.09, 27.65], [4.2, 5.33, 27.56], [5.21, 1.2, 26.6], [5.05, 3.7, 26.52], [1.18, 8.08, 25.58], [1.34, 5.33, 25.5], [3.82, 6.76, 25.21], [3.65, 3.84, 25.08], [2.61, 7.96, 24.22], [2.7, 5.48, 24.17], [6.59, 1.05, 23.17], [1.49, 6.7, 23.1], [3.91, 8.06, 22.61], [3.93, 5.35, 22.57], [5.2, 1.06, 21.91], [5.07, 3.86, 21.84], [0.58, 8.16, 20.61], [0.52, 5.26, 20.57]], "largest_force_eV_per_A": 0.037}, "notes_on_the_results": {"warnings": ["C has few states at its Fermi level, which its faces, strain or doping can therefore move, and it's calculated without spin–orbit coupling. On this k-mesh its slab shows a gap of 0.34 eV, within which that level is unsure, and the standard errors allow half of it."]}, "run_times": ["structure search with the learned potential PET-MAD and D3 (218 atoms): 941 s on 16 vCPUs (AMD EPYC).", "r²SCAN+rVV10 relaxation of a slab in our DFT code, 4 runs (90 to 218 atoms): 264 to 1,058 s each on 16 vCPUs (AMD EPYC, Intel Xeon).", "r²SCAN+rVV10 single point of a slab in our DFT code (218 atoms): 252 s on 60 vCPUs (AMD EPYC).", "r²SCAN+rVV10 single point of a slab in our DFT code, 2 runs (90 to 128 atoms): 180 to 217 s each on 16 vCPUs (Intel Xeon)."]}